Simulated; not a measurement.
{"formula": "CrRh3", "space_group": "P6_3/mmc", "property": "magnetocrystalline anisotropy and orbital moments", "method": {"name": "r²SCAN with spin–orbit coupling, in the projected form, by second variation, summed by tetrahedra", "program": "dft", "known_error": "On 20 ferromagnetic metals in our tests, given their measured structures and orders, it had the measured easy direction for 16 and the anisotropy constant within a factor of two for 10, but another order can reverse its sign. r²SCAN has no unique form for spins that can tilt. On 60 random magnets with small cells, in the DFT code but with smearing, older PAW data and coarser k-meshes, the spin–orbit part in its multicollinear form, which we trust less, differed from the projected form's by a median of 21%, and had the other sign for 6. In the projected form, second variation came within 10% of self-consistent runs for 56 of the 58 of those that had both."}, "notes": ["In the calculated order, spins are opposed in half of the Cr–Cr pairs at 3.78 Å and in all at 4.29 Å. The real crystal's pattern can be another.", "The anisotropy is for 0 K, and includes the dipolar energy. We haven't tested the orbital moments against measurements.", "The remaining notes are on the crystal's structure and ground state.", "r²SCAN puts the magnetic metals Cr, Fe and Co too low in energy beside many of their compounds, so one that has been made can seem unstable, most of all where that element is among its competing phases.", "r²SCAN can give a metal moments that are too large, or that the real one lacks, and can choose the wrong order."], "caution": "The crystal's structure or ground state is in some doubt; see the notes after the results.", "values": {"anisotropy_constant_MJ_per_m3": 0.32, "anisotropy_energy_meV_per_magnetic_atom": 0.11, "easy_axis": "c", "direction_is_clear_of_the_k_point_error": true, "orbital_moments_μB": {"spins along c": {"Cr": 0.016, "Rh": -0.011}, "spins along a": {"Cr": 0.014, "Rh": -0.006}}}, "structure": {"cell": {"a": 5.39, "c": 4.294}, "sites": [["Cr", "2c", "1/3", "2/3", 0.25], ["Rh", "6h", 0.8319, 0.6638, 0.25]], "relaxed_in": "r²SCAN", "starting_structure": "a calculated one from the Alexandria database"}, "ground_state": {"method": "r²SCAN", "program": "dft", "energy_above_hull_meV_per_atom": 25, "magnetic_order": "antiferromagnetic"}, "notes_on_the_results": {"notes": ["Spin–orbit coupling is added to the collinear state by second variation. In r²SCAN the spin moments within atomic spheres are Cr ±2.56 μB.", "The easy axis is c. Spins at right angles to it, along a, cost 0.108 meV per magnetic atom more, so K = 0.322 MJ/m³, to within about 0.046 from the k-points and how they are summed.", "In meV per magnetic atom, the energy along a less that along c is made of +0.163 from spin–orbit coupling in second variation with smearing, −0.031 from removing the smearing and −0.024 from the dipolar fields between the atoms (without a sample's shape). Half the change in each element's spin–orbit energy is Cr −0.085, Rh +0.255. That splits what two elements cause together equally between them, and would add up to the first part if second order were exact.", "Orbital moments are means over a site's atoms, projected on orthogonalised (Löwdin) atomic orbitals, in second variation, and positive where parallel to the atom's spin.", "The dipolar part is summed over the spin density of the run without spin–orbit coupling. It leaves out each atom's field on itself, taking an atom to be all the points that lie nearest to it. With touching spheres as the atoms, it would be −0.025 meV per magnetic atom, in place of −0.024.", "In its projected form, r²SCAN sees the spin density only along the direction that is being tested, so a tilt of the spins away from that direction has no exchange field.", "The finest k-mesh has 6,480 points. The directions' energies are summed on it by tetrahedra, which have no smearing but converge more slowly with the k-mesh. The density, the spin and orbital moments and the elements' shares have a Gaussian smearing of 0.1 eV. The PAW data and the cutoff, of 528 eV, are the defaults of the DFT code.", "The remaining notes are on the crystal's structure and ground state.", "The crystal lies 25 meV per atom above another structure of this formula, one from the Materials Project in space group Pm-3m.", "In its magnetic order, a distortion shifts atoms by up to 0.02 Å, which is averaged out in the structure that is given."]}, "run_times": {"this_property": ["r²SCAN single point (16 atoms, 240 k-points, spin-polarised): 29 s on 8 vCPUs (Intel Xeon).", "NumPy and SciPy, dipolar sum over the spin density: 7 s on 8 vCPUs (Intel Xeon).", "r²SCAN single point with force-theorem magnetic anisotropy, continued from the converged state, 2 runs (16 atoms, 240 k-points, spin-polarised): 9.3 min (1,920-point k-mesh for the non-self-consistent bands) and 23 min (6,480-point k-mesh for the non-self-consistent bands) on 8 vCPUs (Intel Xeon).", "Together these used 4.4 vCPU-hours."]}}